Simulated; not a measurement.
{"formula": "C10H9ClN2O4", "space_group": "Pc", "property": "effective masses", "method": {"name": "r²SCAN+rVV10 without spin–orbit coupling or phonons, as the bare bands' conductivity masses, averaged over each edge's carriers at 300 K", "program": "The DFT code and BoltzTraP2 26.3.1"}, "notes": ["A carrier's mass is the harmonic mean over directions.", "The distance to the next band is the least at one k-point, among the states within 0.1 eV of the edge.", "Values are capped at 50 mₑ. A heavier mass is only rough, and the interpolation's noise can make it far too light.", "Coordinates of k are in the reciprocal axes of the conventional cell.", "The remaining notes are on the crystal's structure and ground state.", "In a crystal of molecules, the gap in r²SCAN+rVV10 was typically 35 to 45% narrower than by G₀W₀ in our tests."], "values": {"electron_mass_mₑ": 12, "electron_masses_by_direction_mₑ": {"along b": 5.7, "at 8° from c": 19, "at 8° from the normal to the bc plane": 44}, "electron_density_of_states_mass_mₑ": 12, "effective_density_of_conduction_states_at_300_K_per_cm3": 1e+21, "conduction_bottom_at": "near k = (0.05, 0.5, −0.28)", "distance_to_the_next_conduction_band_eV": 0.0, "hole_mass_mₑ": 3.0, "hole_masses_by_direction_mₑ": {"along c": 1.4, "along b": 3.4, "normal to the bc plane": "over 50"}, "hole_density_of_states_mass_mₑ": 4.9, "effective_density_of_valence_states_at_300_K_per_cm3": 2.7e+20, "valence_top_at": "zone-boundary point k = (0, 0.5, 0)", "distance_to_the_next_valence_band_eV": 0.3}, "structure": {"cell": {"a": 5.899, "b": 12.714, "c": 6.921, "beta": 101.03}, "sites": [["C", "2a", 0, 0.0286, 0], ["C", "2a", 0.051, 0.388, 0.5083], ["C", "2a", 0.1692, 0.0982, 0.9642], ["C", "2a", 0.2065, 0.4465, 0.4278], ["C", "2a", 0.218, 0.1141, 0.4515], ["C", "2a", 0.2286, 0.2291, 0.4393], ["C", "2a", 0.3764, 0.394, 0.351], ["C", "2a", 0.373, 0.0573, 0.9242], ["C", "2a", 0.3872, 0.2851, 0.356], ["C", "2a", 0.4009, 0.0509, 0.4207], ["H", "2a", 0.141, 0.1822, 0.9688], ["H", "2a", 0.1943, 0.4687, 0.9253], ["H", "2a", 0.5003, 0.4385, 0.2867], ["H", "2a", 0.5074, 0.1092, 0.8939], ["H", "2a", 0.5162, 0.2444, 0.2926], ["H", "2a", 0.5609, 0.0852, 0.3955], ["H", "2a", 0.8419, 0.0585, 0.0377], ["H", "2a", 0.9145, 0.4216, 0.5729], ["H", "2a", 0.9525, 0.2407, 0.575], ["O", "2a", 0.4336, 0.3178, 0.8888], ["O", "2a", 0.7296, 0.2387, 0.7515], ["O", "2a", 0.7697, 0.4151, 0.8648], ["O", "2a", 0.7916, 0.2747, 0.0931], ["N", "2a", 0.0208, 0.0753, 0.4918], ["N", "2a", 0.0672, 0.2831, 0.512], ["Cl", "2a", 0.6808, 0.3121, 0.9003]], "relaxed_in": "r²SCAN+rVV10", "starting_structure": "a measured one from the Crystallography Open Database"}, "ground_state": {"method": "r²SCAN+rVV10", "program": "dft", "energy_above_hull_meV_per_atom": 543, "magnetic_order": "none"}, "notes_on_the_results": {"notes": ["Holes, whose edge lies at the zone-boundary point k = (0, 0.5, 0): 1.43 mₑ along c, 3.38 along b and 280 normal to the bc plane, with a harmonic mean of 3.00. Their density-of-states mass, with all bands and valleys, is 4.86 mₑ. At the edge's own wavevector, the next band lies 0.41 eV lower. Among the states within 0.1 eV of the edge, that vertical distance falls to about 0.30 eV."], "on_the_method": {"known_error": "We have no test on crystals of molecules or on bands as narrow as its electrons' and holes', whose masses depend strongly on the functional, and whose real carriers often hop as small polarons."}}, "run_times": {"this_property": ["r²SCAN+rVV10 single point with band energies, 6 runs (52 atoms, 24 k-points): from 13 s (bands at 1 k-point) to 2.3 min (bands at 320 k-points) on 16 vCPUs, summing to 6.5 min.", "BoltzTraP2, band interpolation and Boltzmann transport (52 atoms, 6 bands, 451 irreducible k-points): 4 s on 4 vCPUs (Intel Xeon).", "Together these used 1.7 vCPU-hours."]}}